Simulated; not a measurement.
{"formula": "Cs2ScSe3", "space_group": "Cmcm", "property": "relaxed structure and formation energy", "method": {"name": "r²SCAN+rVV10", "program": "dft", "known_error": "On compounds with a large volume per atom in our tests, it missed measured formation enthalpies by 0.06 eV per atom and volumes by 1.7% on average. Its competing phases and elements may have used any of our builds. Put on one zero, their energies agreed within 0.13 meV per atom in nine of ten, but about one magnetic run in fifty ended in another state."}, "notes": ["A learned potential took the relaxation's first steps, and DFT finished it. No distortion of lower symmetry was looked for, except any that an order of spins or orbitals brings, so the crystal may be unstable against one.", "The hull is built from a list of measured and predicted phases of these elements, in the same method. Most of those were relaxed by a learned potential and then loosely by DFT, which in a few left the potential's cell as it was.", "In our tests the cohesive energies of 22 transition metals missed by 0.4 eV per atom on average, and a compound carries its elements' errors in proportion.", "The states at the Fermi level are averaged over about 0.1 eV.", "A label such as Se1 counts that element's sites, in the structure's order.", "The formation energy is relative to bcc Cs, hcp Sc (ferromagnetic in r²SCAN+rVV10, unlike the real metal; the moments lower that metal by about 40 meV per Sc atom) and trigonal Se.", "Our list of phases has no other structure of this formula, so none was compared."], "values": {"formation_energy_eV_per_atom": -1.58, "energy_above_hull_meV_per_atom": 58, "cohesive_energy_eV_per_atom": 3.89, "band_gap_eV": 0.0, "states_at_fermi_level_per_eV_per_atom": 0.09, "unenhanced_sommerfeld_coefficient_mJ_per_K2_per_mol_of_atoms": 0.21, "density_g_per_cm3": 4.29, "volume_Å3_per_atom": 35.37, "magnetic_order": "none", "dimensions_of_bonding": 3, "is_polar": false, "nearest_neighbours_Å": {"Sc–Se": 2.48, "Cs–Se": 3.64}, "neighbours": {"Cs": "7 Se at 3.64 to 3.78 Å", "Sc": "5 Se (1 at 2.48 and 4 at 2.67 Å) [distorted ScSe₅ square pyramid]", "Se1": "1 Sc at 2.48 Å and 6 Cs (4 at 3.69 and 2 at 3.72 Å)", "Se2": "2 Sc at 2.67 Å (88° apart), 2 Se at 3.08 Å and 4 Cs (2 at 3.64 and 2 at 3.78 Å)"}, "shortest_distances_of_other_pairs_Å": {"Sc–Sc": 3.69}, "lowest_mixture_of_other_formulas": [{"formula": "CsScSe2", "space_group": "P6_3/mmc", "share_of_atoms": 0.667, "formation_energy_eV_per_atom": -1.867, "structure_is_from": "Alexandria"}, {"formula": "Cs2Se2", "space_group": "Pbam", "share_of_atoms": 0.333, "formation_energy_eV_per_atom": -1.179, "structure_is_by_analogy": true}], "energy_above_that_mixture_meV_per_atom": 58}, "structure": {"cell": {"a": 13.703, "b": 10.063, "c": 6.156}, "sites": [["Cs", "8g", 0.148, 0.1574, 0.25], ["Sc", "4c", 0, 0.6012, 0.25], ["Se", "4c", 0, 0.8473, 0.25], ["Se", "8e", 0.3596, 0, 0]], "relaxed_in": "r²SCAN+rVV10", "before_relaxation": {"source": "a calculated one from the Alexandria database", "space_group": "Cmcm", "cell": {"a": 14.071, "b": 10.248, "c": 6.199}, "sites": [["Cs", "8g", 0.1476, 0.1569, 0.25], ["Sc", "4c", 0, 0.6, 0.25], ["Se", "4c", 0, 0.8438, 0.25], ["Se", "8e", 0.3617, 0, 0]]}}, "notes_on_the_results": {"notes": ["Through its 5 Se, Sc shares edges with 2 Sc. That count leaves out Cs.", "The relaxed crystal is itself among the listed phases, one from Alexandria.", "No lower state came from starting with parallel spins."]}, "run_times": {"relaxation_and_ground_state": ["The learned potential PET-MAD, first guess at the structure, which DFT may not use (12 atoms): 10 s on 4 vCPUs (AMD EPYC).", "r²SCAN+rVV10 single point, 4 runs (12 atoms): from 13 s (80 k-points, light settings) to 50 s (24 k-points, spin-polarised) on 4 vCPUs, summing to 1.8 min.", "r²SCAN+rVV10 relaxation (12 atoms, 90 k-points, 7 steps): 26 s on 4 vCPUs (Intel Xeon 6975P-C).", "r²SCAN+rVV10 relaxation (12 atoms, 200 k-points, 5 steps): 4 s on one H100 GPU.", "r²SCAN+rVV10 single point with band energies (12 atoms, 120 k-points, bands at 104 k-points): 12 s on 16 vCPUs (AMD EPYC).", "Together these used 13 vCPU-minutes and 4 s of an H100."]}}